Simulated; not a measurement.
{"formula": "Sr8Cu8O17", "space_group": "C2/m", "property": "band gap", "method": {"name": "HSE06, without phonons or spin–orbit coupling", "program": "dft", "known_error": "In our tests HSE06 and r²SCAN disagreed on which magnets are half-metals, as on Co₂MnSi and Co₂FeSi, and we have no test of one spin's gap against measurement."}, "notes": ["HSE06 exaggerates a metal's splitting of the spins, and can make a half-metal of one that really has no such gap, or no moments.", "The calculation keeps the crystal's symmetry, so it could miss a gap that needs orbitals or charges to order, or atoms to pair.", "The remaining notes are on the crystal's structure and ground state.", "Without a U, r²SCAN can turn an insulating oxide or halide with moments into a metal.", "r²SCAN can give a metal moments that are too large, or that the real one lacks, and can choose the wrong order."], "caution": "Some of these results are doubtful; see the notes after them.", "values": {"band_gap_eV": 0.0, "gap_of_one_spin_eV": 1.72, "sizes_of_the_largest_moments_within_atomic_spheres_μB": {"Cu": 0.72, "O": 0.35}}, "structure": {"cell": {"a": 15.61, "b": 7.761, "c": 8.071, "beta": 118.88}, "sites": [["Sr", "4e", 0.25, 0.25, 0], ["Sr", "4g", 0, 0.2517, 0], ["Sr", "8j", 0.12, 0.2393, 0.5001], ["Cu", "4i", 0.0649, 0, 0.7608], ["Cu", "4i", 0.1886, 0, 0.2464], ["Cu", "4i", 0.3149, 0, 0.7522], ["Cu", "4i", 0.435, 0, 0.2405], ["O", "2c", 0, 0, 0.5], ["O", "4i", 0.0643, 0, 0.2338], ["O", "4i", 0.1971, 0, 0.7661], ["O", "4i", 0.3146, 0, 0.2541], ["O", "4i", 0.4378, 0, 0.7464], ["O", "8j", 0.0674, 0.255, 0.7695], ["O", "8j", 0.1889, 0.2501, 0.2554]], "relaxed_in": "r²SCAN", "starting_structure": "a calculated one from the Materials Project"}, "ground_state": {"method": "r²SCAN", "program": "dft", "energy_above_hull_meV_per_atom": 40, "band_gap_eV": 0.0, "magnetic_order": "ferrimagnetic", "kind_of_order_is_decided_in_this_method": false}, "notes_on_the_results": {"notes": ["It is a half-metal in HSE06: the minority spin has a gap of 1.72 eV, with the Fermi level about 0.8 eV above the gap's lower edge.", "In r²SCAN it isn't a half-metal.", "HSE06's run for the gap ends with other moments than the ground state's: the net moment per formula unit goes from 0.20 to 2.00 μB and the moment on one Cu goes from 0.10 to 0.72 μB."]}, "run_times": {"this_property": ["HSE06 single point with band energies, 2 runs (33 atoms, 48 k-points, bands at 6 k-points, spin-polarised): 2.4 to 3.1 min each on 32 vCPUs (AMD EPYC).", "PBEsol+U single point, 6 runs (33 atoms, 6 k-points, spin-polarised): 17 to 22 s each on 4 vCPUs (AMD EPYC), summing to 2.0 min.", "PBEsol+U search for the lowest filling of the orbitals (33 atoms, 6 k-points, spin-polarised, light settings): 2.0 min on 4 vCPUs (AMD EPYC).", "Together these used 3.2 vCPU-hours."]}}